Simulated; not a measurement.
{"film": "amorphous In–Ga–Zn oxide (In:Ga:Zn = 2:3:1)", "defect": "an oxygen vacancy", "method": "Plane-wave PAW DFT in VASP 6.6.1, with the potentials In_d, Ga_d_GW, Zn, O and H, at 450 eV, in a periodic amorphous cell of about 72 metal atoms, made self-consistent at the one k-point (¼, ¼, ¼). Each run begins with a rough one in PBEsol, which in a charged cell gives a BRMIX warning, as it starts from neutral atoms. Every run is a single point at a structure that r²SCAN relaxed in our DFT code, in a cell that a learned potential had quenched. A defect's structure is a minimum from a search about one site. It needn't be the lowest there, nor its charge the stable one. The cell has one defect for about 100 O, and a uniform background cancels any charge. Its O are matched to the perfect film's by the least movement, which also names any vacant site, and a distance from the defect is from the nearest of that site and its H. r²SCAN and LAK are meta-GGAs, and HSE06 is a screened hybrid. A quadrupole coupling, as NMR sees it, is C_Q = eQV_zz/h, where V_zz is the largest principal value in size of the electric field gradient at the nucleus, with the atoms at rest and no spin. η is that tensor's asymmetry, from 0 to 1, and near 1 the sign of C_Q means little. Q is 2.85783 for ²H, −25.58 for ¹⁷O, 772 for ¹¹⁵In, 107 for ⁷¹Ga and 122 for ⁶⁷Zn, in mb (Pyykkö, Mol. Phys. 116, 1328, 2018), the last good to 8%. The cores are frozen, so their polarisation is left out. The atoms described are any H, any hydroxyl's O, the nearest metal to any H on metal and, where electrons are trapped, the nearby metal or pair of metals whose spheres gain most s electrons in r²SCAN. Beside an H, those must also match the metals that hold the electrons in our DFT code. If that leaves no O or no metal, the most changed one is added, which is that within 4 Å whose 1s level the defect moves most, up or down. In, Ga and Zn count as bonded to O within 2.65, 2.35 and 2.5 Å, and to H within 2.45, 2.2 and 2.25, and H to O within 1.3.", "film's_making": "The film is modelled by 8 cubic, periodic and stoichiometric cells of 174 atoms, with no surface and no hydrogen of their own. A learned potential cooled each from a melt, at 10 K/ps from 1,900 to 700 K, at no pressure. r²SCAN relaxed the cells to zero pressure, though a cube keeps a shear stress of about 1 GPa, and aged them: it put a vacancy (neutral, and +2) or a proton at each O, or a hydride beside each metal atom, relaxed, undid that and relaxed again, and kept any form that was over 0.04 eV lower with no O–O or metal–metal bond. A wider search can still find lower ones. A sputtered or ALD film isn't made so, and its structure may differ.", "known_errors": "Against PySCF's r²SCAN with all electrons in 11 small molecules, the gradients at In, Ga and Zn were on average 10 to 12% too small with the usual potentials, and 2 to 4% with semicore ones, which free the next s and p shells. With either they were about 4% too small at O, and 3% too large at H. In four cells of amorphous InGaZnO₄, semicore potentials raised In's by 10%, Ga's by 9% and Zn's by 4%. No value here is corrected for that. In five defects' cells with the usual potentials, a cutoff of 600 eV or four k-points moved an element's in r²SCAN by under 1% on average. No larger cell was tried, and no second code has repeated a film.", "lab_check": "Against seven measured couplings of Zn, Ga and O in crystalline oxides and hydroxides, r²SCAN's median miss was 20%, which misses our bar of 15%, LAK's 20% and HSE06's 18%. r²SCAN's were 20 to 26% too small at three Ga, 43% at the one Zn, and up to 17% too large at three O. With semicore potentials, which we tried afterwards, its median miss was 18%. We found none at In or H, or in a film.", "series": "Quadrupole couplings: oxygen vacancies in amorphous In–Ga–Zn oxide (In:Ga:Zn = 2:3:1)", "cell": {"name": "cell 8, site 119, from a later search", "atoms_with_no_defect": "In24 Ga36 Zn12 O102", "side_Å": 12.92, "film's_density_g/cm³": 5.81}, "charge": "+2", "metals_about_the_vacant_site_in_the_perfect_film": "In2GaZn", "atoms_within_4_Å_of_the_defect_or_described_below,_by_their_numbers_in_this_cell,_xyz_in_Å": "the vacant site: 0.00 0.00 0.00; In 3: -0.01 1.43 1.49; O 91: -1.70 0.32 1.32; Ga 31: 0.62 -0.11 -2.16; In 13: -2.06 -1.02 -0.24; O 146: -0.68 -1.35 -1.88; O 120: 1.72 -0.10 1.71; O 129: -0.24 1.59 -1.96; Zn 71: 0.92 -1.98 1.38; O 145: 2.29 0.36 -1.58; O 125: -0.86 -2.57 0.75; O 111: 1.47 2.39 0.39; O 97: 1.55 -2.36 -0.43; In 20: 3.08 0.74 0.33; Ga 24: 0.85 2.93 -1.29; O 163: -2.74 0.08 -2.00; In 8: -0.08 -3.33 -1.36; O 149: 0.09 1.04 3.52; O 89: -1.11 3.30 1.71; O 115: -3.26 2.29 0.15", "nuclei": [{"nucleus": "¹⁷O of atom 120", "is": "the most changed O within 4 Å", "neighbours_(and_how_many_O_each_metal_has)": "Ga at 1.96 Å (5 O), Zn at 2.06 Å (5 O), In at 2.11 Å (5 O), In at 2.32 Å (5 O)", "from_the_defect_Å": 2.42, "in_the_perfect_film": "Ga at 1.84 Å (5 O), Zn at 1.97 Å (4 O), In at 2.06 Å (5 O)", "moved_from_there_Å": 0.48, "in_the_perfect_film_in_r²SCAN": {"C_Q_MHz": 5.63, "η": 0.5}, "C_Q_MHz": {"r²SCAN": 2.23, "LAK": 2.16, "HSE06": 2.28}, "η": {"r²SCAN": 0.86, "LAK": 0.74, "HSE06": 0.99}}, {"nucleus": "⁷¹Ga of atom 31", "is": "the most changed metal within 4 Å", "neighbours": "O at 1.82, 1.82, 1.82 and 1.91 Å; nearest metal Zn at 3.04 Å", "from_the_defect_Å": 2.25, "in_the_perfect_film": "O at 1.89, 1.90, 1.92, 1.92 and 1.98 Å; nearest metal Ga at 3.09 Å", "moved_from_there_Å": 0.29, "in_the_perfect_film_in_r²SCAN": {"C_Q_MHz": 21.6, "η": 0.43}, "C_Q_MHz": {"r²SCAN": 22.9, "LAK": 23.0, "HSE06": 23.8}, "η": {"r²SCAN": 0.95, "LAK": 0.96, "HSE06": 0.97}}], "other_atoms_within_4_Å": {"columns": "the atom (and its neighbours), its distance from the defect in Å, C_Q in MHz in the perfect film in r²SCAN, the same here in r²SCAN, LAK and HSE06, and η here in r²SCAN", "rows": ["In 3 (5 O) 2.07 123 -206 -204 -219 0.72", "O 91 (In3) 2.18 4.44 6.30 5.92 6.56 0.22", "In 13 (5 O, was 6 O) 2.31 -146 -146 -144 -155 0.71", "O 146 (In3Ga) 2.41 2.55 -2.74 -2.69 -2.76 0.62", "O 129 (Ga3) 2.53 5.40 4.59 4.29 4.78 0.34", "Zn 71 (5 O, was 4 O) 2.58 -19.8 14.3 14.4 14.4 0.30", "O 145 (InGaZn2) 2.80 -2.57 -3.11 -2.92 -3.29 0.94", "O 125 (In3Zn) 2.81 3.09 3.87 3.66 3.96 0.70", "O 111 (In3Ga) 2.84 2.16 2.67 2.58 2.73 0.23", "O 97 (InGaZn) 2.85 3.54 3.26 3.07 3.39 0.25", "In 20 (5 O) 3.19 178 243 239 256 0.44", "Ga 24 (4 O) 3.31 10.2 -12.5 -12.5 -13.1 0.27", "O 163 (In2Ga) 3.40 5.29 5.40 5.13 5.58 0.72", "In 8 (6 O) 3.60 125 -121 -120 -129 0.33", "O 149 (InGa3) 3.67 3.32 1.99 1.84 2.11 0.66", "O 89 (In3Ga, was In2Ga) 3.88 6.12 -4.05 -3.87 -4.21 0.91", "O 115 (In2Ga, was InGa2) 3.99 4.91 6.21 5.87 6.46 0.42"]}, "run_times": ["r²SCAN ground state, with core levels and field gradients, in VASP, 2 runs (173 to 174 atoms): 685 to 778 s each on 16 vCPUs (AMD EPYC, Intel Xeon).", "LAK ground state, with core levels and field gradients, in VASP (173 atoms): 701 s on 16 vCPUs (Intel Xeon).", "HSE06 ground state, with core levels and field gradients, in VASP (173 atoms): 3,205 s on 16 vCPUs (AMD EPYC)."]}